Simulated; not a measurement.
{"formula": "Ba2ZnH6", "space_group": "Fm-3m", "property": "Bader charges", "method": {"name": "r²SCAN, with Bader's analysis of the density", "program": "our DFT code", "known_error": "In our tests on over 100 crystals, our DFT code's and VASP's mean charges of an element differed by 0.01 e in the median, and by about 0.3 e at most, in perchlorates, where our DFT code's match a calculation with all the electrons."}, "notes": ["A Bader charge is not an oxidation state: in a salt it's usually smaller, and in an alloy it also counts how the atoms share the space.", "Our own script averages the atoms' charges, and gives any maximum of the density on a bond between two like atoms of a non-metal or metalloid to those atoms.", "The remaining notes are on the crystal's structure and ground state.", "The gap in r²SCAN is typically 20 to 30% too narrow, by our tests."], "structure": {"cell": {"a": 7.927}, "sites": [["Ba", "8c", 0.25, 0.25, 0.25], ["Zn", "4a", 0, 0, 0], ["H", "24e", 0.2291, 0, 0]], "relaxed_in": "r²SCAN", "starting_structure": "a calculated one from the Alexandria database"}, "values": {"mean_charges_e": {"Ba": 1.41, "Zn": 0.74, "H": -0.59}, "mean_basin_volumes_Å3": {"Ba": 25.6, "Zn": 11.4, "H": 10.3}}, "ground_state": {"method": "r²SCAN", "program": "our DFT code", "energy_above_hull_meV_per_atom": 38, "magnetic_order": "none"}, "run_times": {"this_property": ["Our DFT code, r²SCAN single point with Bader charges (9 atoms, 7×7×7 k-mesh): 7 s on 4 vCPUs (Intel Xeon)."]}}